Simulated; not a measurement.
{"formula": "ErNi4Au", "space_group": "F-43m", "property": "surface energy and work function", "of": {"face": "(1 0 0)", "terminations": ["Au, with 2 Ni at 0.87 Å beneath it as cut", "2 Ni, with Er at 0.85 Å beneath it as cut"]}, "method": {"name": "r²SCAN on a slab", "program": "our DFT code", "known_error": "In our r²SCAN tests on four faces of Fe and Ni, work functions were 0.25 to 1.0 eV too low, and Fe's mean surface energy matched measurement; other magnets' are untested."}, "notes": ["The slab was started in the crystal's magnetic order, and no other was tried at the face.", "The surface stress is rough: in our test on one face of a metal, it went from 0.8 to 1.9 N/m with the mesh and the thickness.", "The moments are sizes, for each element's outermost atoms, however deep those lie. Each is within a sphere whose radius is about 0.4 of its atom's shortest bond, so a change in that bond at the face changes the value by that alone.", "The cut breaks 25.3 Ni–Au (2.85 Å), 16.9 Er–Ni (2.85 Å), 16.9 Ni–Ni (2.45 Å) and 8.4 Er–Au (2.98 Å) bonds per nm², for the two new faces together.", "The slab's two sides differ, so its energy and stress are their means, and any pair of numbers is in the order of the terminations.", "The slab is bare and stoichiometric. A learned potential (PET-OMat) chose its cut and starting positions, from which r²SCAN relaxed it, with its middle held. A reconstruction may have been missed, and no other thickness was tried.", "The values leave out spin–orbit coupling.", "The remaining notes are on the crystal's structure and ground state.", "Er is calculated as trivalent, with its 4f electrons held in the core, so their moment and levels are left out. Its PAW file is pslibrary's, regenerated with an added f projector that was set by agreement with VASP.", "The ground state's values with spin–orbit coupling are our DFT code's without it, plus the changes that VASP finds in r²SCAN, since our DFT code can't add it with our PAW files that hold 4f electrons in the core."], "caution": "The crystal's structure or ground state is in some doubt; see the notes after the results.", "values": {"mean_surface_energy_J_per_m2": 2.07, "work_function_eV": [4.89, 4.39], "mean_tensile_surface_stress_averaged_over_directions_N_per_m": 1.3, "outer_atoms_move_out_from_slab_middle_A": [{"Au": -0.21}, {"Ni": -0.09}], "moment_within_spheres_of_topmost_atoms_μB": [{"Ni": 0.63}, {"Ni": 0.54}], "their_moment_within_spheres_in_the_crystal_μB": [{"Ni": 0.4}, {"Ni": 0.4}]}, "structure": {"cell": {"a": 6.881}, "sites": [["Er", "4a", 0, 0, 0], ["Ni", "16e", 0.6242, 0.6242, 0.6242], ["Au", "4c", 0.25, 0.25, 0.25]], "relaxed_in": "r²SCAN", "starting_structure": "a calculated one from the Materials Project", "slab": {"atoms": 18, "thickness_A": 10.3, "surface_cell": {"a": 4.87, "b": 4.87, "gamma": 90.0}}}, "ground_state": {"method": "r²SCAN", "program": "our DFT code", "energy_above_hull_meV_per_atom": 12, "magnetic_order_without_4f_moments": "ferromagnetic"}, "notes_on_the_results": {"notes": ["Another cut of this face gives 2.01 J/m².", "The remaining notes are on the crystal's structure and ground state.", "DFT often gives a metal weak moments, outside its 4f shells, that the real one lacks, so this one's may not be real. In the real crystal, ordered 4f spins can induce such weak moments, and set their order."]}, "run_times": {"this_property": ["The learned potential PET-OMat, first guess at the structure, which DFT may not use (6 atoms): 7 s on 4 vCPUs (Intel Xeon).", "The learned potential PET-OMat, screening and relaxations of candidate slabs, 3 runs (at most 96 atoms): from 43 s (1 face) to 2.7 min (7 faces) on 16 vCPUs (AMD EPYC), summing to 4.2 min.", "Our DFT code, r²SCAN relaxation in a fixed cell, 5 runs (spin-polarised, cell with vacuum): from 40 s (18 atoms, 64 k-points, 4 steps) to 6.2 min (30 atoms, 48 k-points, 4 steps) on 16 vCPUs (Intel Xeon), summing to 15 min.", "Our DFT code, r²SCAN single point, 7 runs (spin-polarised): from 67 s (18 atoms, 144 k-points, cell with vacuum) to 5.8 min (30 atoms, 96 k-points, cell with vacuum) on 16 vCPUs, summing to 21 min.", "Our DFT code, r²SCAN single point, 2 runs (6 atoms, spin-polarised): 85 s (2,736 k-points) and 4.7 min (2,448 k-points) on 4 vCPUs.", "Together these used 11 vCPU-hours.", "These runs were for 5 cuts of its faces together."]}}